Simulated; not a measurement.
{"formula": "Sr2Mn2O4Se", "space_group": "Pnma", "property": "magnetic ground state among collinear orders", "method": {"name": "r²SCAN", "program": "dft", "known_error": "On insulators without a U in our tests, it told rightly whether a magnet has a net moment or is an antiferromagnet in 124 of 135, missed measured ordered moments by 0.4 μB on average, and gave an order to 9 of 22 that really have none. Its competing phases and elements may have used one too. Put on one zero, their energies agreed within 0.13 meV per atom in nine of ten, but about one magnetic run in fifty ended in another state."}, "notes": ["The moments are spins alone, and a site's is that within a sphere whose radius is about 0.4 of its atom's shortest bond.", "A label such as Mn1 counts that element's sites, in the structure's order."], "caution": "Some of these results are doubtful; see the notes after them.", "structure": {"cell": {"a": 9.435, "b": 10.341, "c": 6.287}, "sites": [["Sr", "8d", 0.13, 0.0495, 0.2309], ["Mn", "4c", 0.1168, 0.25, 0.7196], ["Mn", "4c", 0.3786, 0.25, 0.5359], ["O", "8d", 0.0235, 0.1286, 0.8943], ["O", "8d", 0.2304, 0.1267, 0.5733], ["Se", "4c", 0.3888, 0.25, 0.1013]], "relaxed_in": "r²SCAN", "starting_structure": "a calculated one from the Materials Project"}, "values": {"magnetic_order": "antiferromagnetic", "kind_of_order_is_decided_in_this_method": true, "net_moment_μB_per_formula_unit": 0.0, "site_moments_μB": {"Mn1": [3.09, -3.09], "Mn2": [3.09, -3.09]}, "list_of_orders": [{"order": "the ground state's order (spins opposed in all of the Mn1–Mn2 pairs at 2.74 Å, all at 5.31 Å and none at 5.51 Å)", "energy_meV_per_magnetic_atom": -101}, {"order": "spins opposed in all of the Mn1–Mn2 pairs at 2.74 Å, all at 5.31 Å and half at 5.51 Å", "energy_meV_per_magnetic_atom": -101}, {"order": "spins opposed in all of the Mn1–Mn2 pairs at 2.74 Å, all at 5.31 Å and all at 5.51 Å", "energy_meV_per_magnetic_atom": -101}, {"order": "spins opposed in all of the Mn1–Mn2 pairs at 2.74 Å, none at 5.31 Å and half at 5.51 Å", "energy_meV_per_magnetic_atom": -84}, {"order": "parallel spins", "energy_meV_per_magnetic_atom": 0}]}, "ground_state": {"method": "r²SCAN", "program": "dft", "energy_above_hull_meV_per_atom": 0}, "notes_on_the_results": {"notes": ["By their coarse meshes of k-points, the list's energies can be several meV off.", "Spins are opposed in all of the Mn1–Mn2 pairs at 2.72 Å. The spins form alternating (100) layers, 2.2 to 2.5 Å apart.", "This is the lowest state found from 52 collinear starts. The list's distances and energies, per Mn, are from rougher runs with fewer k-points, on the structure relaxed from parallel spins. With the two compared states relaxed and with the full k-points, this state lies 108 meV per Mn below parallel spins. The list leaves out further states, from −81 up.", "Without a U, the gap in r²SCAN of a compound with moments on an open d shell can be several times too narrow."]}}